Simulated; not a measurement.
{"formula": "Ti5Si3", "space_group": "P6_3/mcm", "property": "dilute substitutional solute", "of": {"solute": "Ir"}, "method": {"name": "r²SCAN supercell, relaxed in a fixed cell and corrected for its strain", "program": "dft", "known_error": "In pure non-magnetic metals, plain r²SCAN missed 22 measured heats of solution by 0.13 eV on average and up to 0.5, 32 changes of volume by 0.6 Å³ and up to 3.8, with transition metals' the worst, and 18 bindings with a vacancy by 0.07 eV and up to 0.2, and all three heats at saturation were 0.3 to 0.7 eV too high; no compound was checked."}, "notes": ["One atom of Ir took the place of one of Si or Ti in a supercell of 96 atoms that repeats every 10.2 Å, and the atoms were relaxed in the fixed cell. Each of three unlike sites was calculated.", "No site between the atoms was calculated. Each relaxation kept its starting symmetry, so a lower form with less would have been missed. Zero-point motion and the entropy of vibrations are left out.", "An element's sites are numbered in the order in which the structure lists them."], "structure": {"cell": {"a": 7.445, "c": 5.112}, "sites": [["Ti", "4d", "1/3", "2/3", 0], ["Ti", "6g", 0.2506, 0, 0.25], ["Si", "6g", 0.6081, 0, 0.25]], "relaxed_in": "r²SCAN", "starting_structure": "a measured one from the Crystallography Open Database"}, "values": {"heat_of_solution_from_its_element_eV": null, "heat_of_solution_at_saturation_eV": null, "change_of_volume_Å3_per_solute_atom": null}, "ground_state": {"method": "r²SCAN", "program": "dft", "energy_above_hull_meV_per_atom": 0, "magnetic_order": "none"}, "notes_on_the_results": {"notes": ["With the Ir on Ti1, a check fails. It changes the moments of atoms over 5.0 Å away by up to 0.4 μB, so the supercell has left the crystal's magnetic state. So the numbers below are only as calculated, and none counts as a value.", "Its heat of solution on Si is −1.36 eV, counted from fcc Ir (space group Fm-3m), so dissolving it gives off heat. That is for the growth of the host that favours the solute most, with a chemical potential, counted from the element at 0 K, of −2.13 eV for Si, in equilibrium with solid Ti₂Si (structure by analogy). It would be −0.75 eV on Ti1 and −0.23 eV on Ti2, in the growth that favours each. At saturation the heat on Ti1 is 0.79 eV, with chemical potentials, counted from the elements at 0 K, of −1.54 eV for Ir and −0.71 eV for Ti, in equilibrium with solid Ti₅Si₄ from the Materials Project and solid TiIrSi from the Materials Project. The higher that is, the less dissolves.", "Relaxing moves the nearest atoms: 9 Ti by between 0.03 Å inwards and 0.13 Å outwards; 2 Si by 0.11 Å inwards on average. By the cell's stress and the host's bulk modulus, each atom of Ir would swell the crystal by 2.3 Å³, or 15% of a mean atom's volume. The Ir has next to no moment."]}, "run_times": {"this_property": ["Choice of a supercell: 2 s on 16 vCPUs (Intel Xeon).", "r²SCAN single point, 9 runs: from 11 s (16 atoms, 900 k-points) to 8.2 min (96 atoms, 150 k-points, spin-polarised) on 16 vCPUs (AMD EPYC), summing to 30 min.", "r²SCAN relaxation in a fixed cell, 7 runs (96 atoms, 3×3×3 k-mesh): from 1.8 min (4 steps) to 5.0 min (spin-polarised, 4 steps) on 16 vCPUs (AMD EPYC), summing to 18 min.", "Together these used 13 vCPU-hours.", "Its runs, timed or not, include those on the perfect crystal, but not any shared ones behind its elements' energies and its competing phases."]}}